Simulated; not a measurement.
{"formula": "Cd2(SO4)(OH)2", "space_group": "C2/c", "property": "Seebeck coefficient against doping and temperature", "of": {"carriers": "holes"}, "method": {"name": "Boltzmann equation at a constant relaxation time, on r²SCAN's bands with spin–orbit coupling", "program": "The DFT code and BoltzTraP2 26.3.1", "known_error": "In our only tests with gaps over 1 eV in r²SCAN, on three oxides and TiCoSb, whose gaps reach 2.2 eV, it fell short of all 14 measured coefficients, typically by a third."}, "notes": ["BoltzTraP2 interpolated the bands from 224 k-points that symmetry leaves distinct, and misses further points near the edges by about 1 meV.", "Each mass is that of one parabolic band with as many holes and the same conductivity or Seebeck coefficient.", "The values without an axis are for grains of all orientations side by side. In so low a symmetry the axes are the conductivity's principal ones, which are found anew at each doping and temperature.", "While one sign of carrier conducts, the coefficient depends on how the relaxation time changes with energy, and not on its length. The second set of values has scattering in proportion to the density of states, which in doped crystals missed measurements by more, nearly always falling short, and sometimes had the wrong sign.", "Doping only moves the Fermi level in the static crystal's bands, which is crude at 10²¹ per cm³. Phonon drag and polarons are left out, and whether the crystal can be so doped or so heated isn't calculated.", "The remaining notes are on the crystal's structure and ground state.", "The gap in r²SCAN is typically 20 to 30% too narrow, by our tests."], "caution": "Some of these results are doubtful; see the notes after them.", "values": {"net_doping_per_cm3": [1e+18, 1e+19, 1e+20, 1e+21], "seebeck_coefficient_microvolt_per_K": {"300 K": [624, 426, 236, 89], "600 K": [725, 527, 331, 151], "900 K": [780, 582, 385, 194]}, "seebeck_coefficient_with_scattering_by_density_of_states_microvolt_per_K": {"300 K": [556, 358, 171, 20], "600 K": [651, 453, 257, 75], "900 K": [710, 512, 314, 123]}, "seebeck_coefficient_by_axis_microvolt_per_K": {"best conducting": {"300 K": [627, 430, 239, 95], "600 K": [730, 531, 335, 153], "900 K": [780, 581, 384, 191]}, "second": {"300 K": [621, 424, 234, 85], "600 K": [724, 526, 330, 151], "900 K": [783, 585, 388, 198]}, "third": {"300 K": [619, 422, 231, 80], "600 K": [718, 520, 324, 144], "900 K": [778, 579, 382, 193]}}, "conductivity_over_relaxation_time_1e18_per_ohm_m_s": {"300 K": [0.016, 0.15, 1.5, 12], "600 K": [0.011, 0.11, 1.1, 8.7], "900 K": [0.0074, 0.073, 0.72, 6.3]}, "conductivity_over_relaxation_time_by_axis_1e18_per_ohm_m_s": {"best conducting": {"300 K": [0.021, 0.21, 2.0, 17], "600 K": [0.015, 0.15, 1.5, 12], "900 K": [0.01, 0.1, 1.0, 8.8]}, "second": {"300 K": [0.016, 0.15, 1.5, 12], "600 K": [0.011, 0.11, 1.0, 8.5], "900 K": [0.0072, 0.072, 0.71, 6.2]}, "third": {"300 K": [0.01, 0.1, 1.0, 7.5], "600 K": [0.0069, 0.069, 0.67, 5.3], "900 K": [0.0046, 0.046, 0.45, 3.8]}}, "fermi_level_below_the_valence_band_top_eV": {"300 K": [-0.12, -0.06, 0.0, 0.11], "600 K": [-0.31, -0.2, -0.07, 0.07], "900 K": [-0.54, -0.36, -0.18, 0.01]}, "conductivity_mass_in_electron_masses": {"300 K": [1.8, 1.8, 1.9, 2.3], "600 K": [2.6, 2.6, 2.6, 3.2], "900 K": [3.8, 3.8, 3.9, 4.5]}, "seebeck_mass_in_electron_masses": {"300 K": [2.7, 2.7, 2.8, 3.1], "600 K": [3.0, 3.0, 3.0, 3.1], "900 K": [3.1, 3.1, 3.1, 3.0]}, "highest_power_factor_over_relaxation_time_1e10_W_per_m_K2_s": {"300 K": 11, "600 K": 20, "900 K": 24}, "doping_at_that_power_factor_per_cm3": {"300 K": 4e+20, "600 K": 7e+20, "900 K": 1e+21}, "seebeck_coefficient_at_that_power_factor_microvolt_per_K": {"300 K": 138, "600 K": 173, "900 K": 194}, "gap_of_these_bands_eV": 3.37}, "structure": {"cell": {"a": 11.602, "b": 7.753, "c": 6.485, "beta": 116.74}, "sites": [["Cd", "8f", 0.2487, 0.0974, 0.1866], ["H", "8f", 0.0904, 0.1398, 0.6931], ["S", "4e", 0, 0.3132, 0.25], ["O", "8f", 0.0417, 0.2056, 0.108], ["O", "8f", 0.1093, 0.4248, 0.4058], ["O", "8f", 0.1816, 0.1335, 0.7995]], "relaxed_in": "r²SCAN", "starting_structure": "a calculated one from the Materials Project"}, "ground_state": {"method": "r²SCAN", "program": "dft", "energy_above_hull_meV_per_atom": 0, "magnetic_order": "none"}, "notes_on_the_results": {"notes": ["The bands have a gap of 3.37 eV, against a gap of 3.37 eV without spin–orbit coupling.", "Within 0.3 eV of their top, the valence bands have maxima at the zone-boundary point k = (1, 0, −0.5) (one valley, shared by 2 bands), at the zone-boundary point k = (1, 0, 0) (one valley, 0.25 eV lower) and at the zone-boundary point k = (0.5, 0.5, −0.5) (2 valleys, 0.28 eV lower). Here k is in the reciprocal axes of the conventional cell. Valleys with a barrier of under 15 meV between them count as one.", "The highest power factor is sought among the dopings of 10¹⁷ to 10²¹ per cm³ that give the coefficient the carriers' own sign, and leave the Fermi level within 0.5 eV of the gap. At 900 K it is still rising at one of those limits."]}, "run_times": {"this_property": ["r²SCAN+SOC single point with band energies, 3 runs (22 atoms, 36 k-points): from 49 s (bands at 48 k-points) to 93 s (bands at 150 k-points) on 16 vCPUs (Intel Xeon), summing to 3.2 min.", "BoltzTraP2, band interpolation and Boltzmann transport (22 atoms, 10 bands, 224 irreducible k-points): 4 s on 4 vCPUs (AMD EPYC).", "BoltzTraP2, band interpolation and search for valleys (22 atoms, 10 bands, 224 irreducible k-points): 2 s on 4 vCPUs (AMD EPYC).", "Together these used 52 vCPU-minutes."]}}